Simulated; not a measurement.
{"formula": "V3NiGa4", "space_group": "Pmn2_1", "property": "Bader charges", "method": {"name": "r²SCAN, with Bader's analysis of the density", "program": "our DFT code", "known_error": "In our tests on over 100 crystals, our DFT code's and VASP's mean charges of an element differed by 0.01 e in the median, and by about 0.3 e at most, in perchlorates, where our DFT code's match a calculation with all the electrons."}, "notes": ["Sites are numbered by element in the order of the structure's list, and are given only where an element's atoms differ by 0.05 e or more.", "A Bader charge is not an oxidation state: in a salt it's usually smaller, and in an alloy it also counts how the atoms share the space.", "Our own script averages the atoms' charges, and gives any maximum of the density on a bond between two like atoms of a non-metal or metalloid to those atoms.", "Electrons between the atoms, as in an electride, count as an atom's unless the density has a maximum there.", "The remaining notes are on the crystal's structure and ground state.", "r²SCAN's large moments on V made several metals' volumes over 5% too large in our tests."], "caution": "The crystal's structure or ground state is in some doubt; see the notes after the results.", "structure": {"cell": {"a": 8.532, "b": 5.255, "c": 4.952}, "sites": [["V", "2a", 0, 0.1714, 0], ["V", "4b", 0.2422, 0.6189, 0.3039], ["Ni", "2a", 0, 0.9046, 0.4571], ["Ga", "2a", 0, 0.3846, 0.5131], ["Ga", "2a", 0, 0.6575, 0.9842], ["Ga", "4b", 0.239, 0.8832, 0.7772]], "relaxed_in": "r²SCAN", "starting_structure": "a calculated one from the Alexandria database"}, "values": {"mean_charges_e": {"V": 0.68, "Ni": -0.51, "Ga": -0.39}, "charges_of_unlike_sites_e": {"V1": 0.73, "V2": 0.66, "Ga1": -0.39, "Ga2": -0.44, "Ga3": -0.36}, "mean_basin_volumes_Å3": {"V": 11.7, "Ni": 13.9, "Ga": 15.5}}, "ground_state": {"method": "r²SCAN", "program": "our DFT code", "energy_above_hull_meV_per_atom": 98, "magnetic_order": "antiferromagnetic"}, "notes_on_the_results": {"notes": ["The remaining notes are on the crystal's structure and ground state.", "Only some starts reach its moments, and DFT often gives such a metal moments that the real one lacks, so this one's may not be real."]}, "run_times": {"this_property": ["Our DFT code, r²SCAN single point with Bader charges (32 atoms, 200 k-points, spin-polarised): 3.5 min on 16 vCPUs (Intel Xeon)."]}}